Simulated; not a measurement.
{"material": "amorphous Hf₈₈Mg₁₂ oxide", "family": "amorphous high-κ oxides", "design": {"base": "Hf", "second": "Mg", "second_percent": 12, "third": null, "third_percent": 0, "fourth": null, "fourth_percent": 0, "nitrogen": 0}, "nominal_atomic_percent": {"Hf": 30.56, "Mg": 4.17, "O": 65.28}, "method": "One cell of this glass, which learned potentials quenched from the melt and DFT then relaxed. One cell's values scatter about the glass's. Springs kept the hot anions from pairing. So fast a quench leaves more disorder than a real glass has, and the composition may really crystallise or unmix. VASP then calculated the cells in r²SCAN+rVV10 at one k-point, without spin. A cell counts as relaxed if no force is over 0.15 eV/Å. A learned potential proposes how the ions follow a strain or a field, and directions in which it slides are pinned. That can leave one cell's modulus a fifth too high. The moduli are Voigt's averages, an upper bound. Neighbours are counted within 1.32 times the cation's usual distance to its three nearest anions, and their means are over the cations. The mean bond length averages each kind of bond's median. The formation energy is from the elements' crystals and molecules, whose runs had their own cutoff and k-meshes, with no correction. The electrons' responses are plain r²SCAN's. The spectrum is of independent electrons on a finer mesh, with the empty bands raised by HSE06's shift. Tauc's line is fitted where α is 30,000 to 200,000 per cm, and no gap is given where it ends well below the cells' lowest transitions. The index is at 633 nm, from ε∞ in a finite field, with that spectrum's dispersion.", "check_against_measurements": {"summary": "Against measurements on dense films and bulk glasses of oxides and oxynitrides, this method's mean error, and its root-mean-square error in a change, were: density 1% low and 5% (45 cases); Young's modulus 18% low and 21% (29 cases); index 1% high and 3% (34 cases); dielectric constant κ 3% low and 37% (76 cases); Tauc gap 13% low and 23% (31 cases, and 1 with no value). Over amorphous materials of all sorts, they were 1% high and 2% for 50 bond lengths, and 1% high and 13% for 53 coordination numbers. No formation energy or thermal conductivity was compared.", "properties": {"density": {"bar": "met", "least_change_taken_as_resolved": "12%"}, "Young's modulus": {"bar": "missed, with an error in a change of 21% (23% among films), against a bar of 11% and 64% for predicting no change", "least_change_taken_as_resolved": "26%"}, "refractive index": {"bar": "missed, with an error in a change of 4.1% among films, against a bar of 3.5% and 19% for predicting no change", "least_change_taken_as_resolved": "7%"}, "dielectric constant κ": {"bar": "missed, with an error in a change of 37% (45% among films), against a bar of 15% and 90% for predicting no change", "least_change_taken_as_resolved": "57%"}, "Tauc gap": {"bar": "missed, with an error in a change of 23%, against a bar of 9% and 39% for predicting no change", "least_change_taken_as_resolved": "26%"}, "mean bond length": {"bar": "missed, with an error in a change of 2.7% among films, against a bar of 2% and 22% for predicting no change", "least_change_taken_as_resolved": "4%"}, "mean coordination number": {"bar": "missed, with an error in a change of 13% (15% among films), against a bar of 10% and 69% for predicting no change", "least_change_taken_as_resolved": "17%"}}}, "atoms_in_the_cell": {"Hf": 30, "Mg": 4, "O": 64}, "density_g_per_cm3": 8.805, "youngs_modulus_gpa": 141.325, "mean_coordination": 5.941, "mean_bond_length_angstrom": 2.085, "formation_energy_ev_per_atom": -3.661, "static_dielectric_constant": 17.087, "refractive_index": 2.044, "tauc_gap_ev": 5.589, "bulk_modulus_gpa": 115.509, "shear_modulus_gpa": 54.52, "electronic_dielectric_constant": 4.06, "hse06_gap_between_levels_at_gamma_ev": 5.415, "failures": [], "structure_from_the_learned_potential": {"cubic_cell_side_angstrom": 10.74, "positions_angstrom": {"Hf": [[2.515, 3.421, 9.387], [0.417, 0.966, 6.025], [4.003, 3.591, 2.332], [7.508, 8.102, 9.16], [7.333, 4.093, 3.639], [5.837, 1.446, 4.85], [5.2, 6.593, 3.513], [3.252, 0.615, 7.827], [1.373, 0.817, 2.834], [0.719, 3.971, 1.157], [4.279, 8.545, 8.77], [9.574, 9.801, 0.629], [2.136, 6.21, 6.915], [6.062, 3.694, 9.474], [10.304, 9.171, 4.255], [1.994, 8.898, 0.362], [0.113, 9.34, 8.194], [3.33, 9.236, 5.136], [8.514, 3.767, 6.712], [0.164, 3.676, 4.276], [8.265, 5.109, 0.64], [7.123, 1.87, 1.08], [1.829, 6.811, 3.414], [5.031, 9.377, 2.24], [6.746, 8.845, 5.458], [9.653, 2.041, 9.342], [6.592, 0.628, 7.981], [3.032, 3.368, 5.741], [10.236, 5.727, 8.691], [5.626, 6.155, 6.915]], "Mg": [[7.822, 7.907, 2.177], [4.8, 6.333, 10.727], [9.097, 6.482, 5.104], [4.243, 1.065, 0.545]], "O": [[6.704, 2.018, 3.139], [5.709, 7.069, 9.095], [4.221, 4.424, 9.298], [5.674, 4.716, 2.71], [6.129, 1.629, 9.657], [10.289, 5.178, 0.121], [9.741, 3.792, 8.416], [8.896, 9.453, 8.54], [7.091, 2.978, 5.424], [8.308, 3.471, 1.946], [2.235, 7.544, 5.416], [5.408, 7.43, 1.571], [3.527, 10.009, 1.043], [0.824, 5.03, 2.893], [8.061, 6.011, 2.408], [6.046, 0.14, 1.355], [3.671, 8.113, 3.336], [1.499, 4.73, 5.512], [8.189, 1.835, 7.859], [8.594, 8.376, 5.011], [4.812, 10.426, 4.164], [0.586, 7.335, 7.817], [6.492, 8.454, 3.473], [1.458, 7.594, 1.684], [3.425, 5.445, 3.318], [3.013, 1.789, 2.151], [8.012, 3.242, 10.285], [10.645, 9.71, 6.225], [9.295, 9.233, 2.486], [8.836, 0.875, 0.181], [6.048, 9.69, 9.016], [3.311, 1.564, 9.632], [0.199, 2.561, 2.499], [4.321, 9.704, 7.016], [2.671, 4.158, 0.75], [0.734, 10.54, 1.24], [9.282, 5.679, 6.901], [1.494, 4.997, 8.502], [2.412, 9.704, 8.888], [8.549, 6.413, 9.576], [0.669, 2.718, 10.259], [2.385, 2.505, 7.427], [0.129, 8.783, 10.189], [6.709, 4.528, 7.727], [6.584, 5.742, 4.982], [4.332, 2.779, 4.336], [7.032, 7.695, 7.085], [0.114, 0.737, 8.178], [2.298, 0.146, 6.133], [1.708, 9.757, 3.835], [5.0, 7.661, 5.41], [5.26, 2.82, 0.908], [10.123, 2.692, 5.986], [10.739, 7.211, 4.2], [5.004, 1.544, 7.005], [3.342, 7.631, 10.309], [10.426, 0.538, 4.179], [6.366, 5.156, 0.051], [6.949, 0.042, 5.953], [3.769, 7.063, 7.596], [9.093, 4.536, 4.619], [7.96, 8.597, 0.341], [3.951, 4.981, 6.378], [1.621, 2.218, 4.667]]}}, "structure_relaxed_by_dft": {"cubic_cell_side_angstrom": 10.689, "positions_angstrom": {"Hf": [[2.503, 3.405, 9.313], [0.432, 0.999, 6.007], [4.007, 3.521, 2.312], [7.412, 8.079, 9.152], [7.323, 4.063, 3.629], [5.872, 1.421, 4.878], [5.166, 6.52, 3.468], [3.318, 0.627, 7.769], [1.345, 0.82, 2.778], [0.728, 4.004, 1.139], [4.198, 8.49, 8.766], [9.495, 9.753, 0.589], [2.103, 6.197, 6.877], [6.033, 3.634, 9.436], [10.25, 9.153, 4.267], [1.932, 8.816, 0.335], [0.112, 9.358, 8.182], [3.313, 9.199, 5.111], [8.484, 3.79, 6.706], [0.152, 3.669, 4.244], [8.203, 5.111, 0.625], [7.117, 1.84, 1.094], [1.808, 6.766, 3.428], [5.0, 9.252, 2.176], [6.628, 8.818, 5.372], [9.622, 2.077, 9.315], [6.722, 0.523, 7.994], [3.024, 3.393, 5.655], [10.186, 5.765, 8.67], [5.591, 6.141, 6.902]], "Mg": [[7.943, 7.872, 2.289], [4.663, 6.181, 10.609], [8.996, 6.476, 5.083], [4.272, 1.009, 0.517]], "O": [[6.709, 1.991, 3.143], [5.649, 7.015, 9.047], [4.202, 4.434, 9.26], [5.648, 4.65, 2.715], [6.179, 1.571, 9.616], [10.242, 5.21, 0.11], [9.704, 3.832, 8.403], [8.759, 9.576, 8.601], [7.08, 2.966, 5.421], [8.299, 3.461, 1.935], [2.195, 7.546, 5.392], [5.221, 7.31, 1.508], [3.547, 9.884, 0.909], [0.778, 5.034, 2.868], [8.008, 5.965, 2.428], [6.025, 0.12, 1.375], [3.624, 8.07, 3.317], [1.482, 4.757, 5.448], [8.21, 1.855, 7.817], [8.494, 8.369, 4.907], [4.924, 10.275, 4.208], [0.574, 7.35, 7.761], [6.435, 8.312, 3.387], [1.401, 7.569, 1.71], [3.378, 5.342, 3.344], [3.046, 1.702, 2.133], [7.982, 3.252, 10.236], [10.548, 9.701, 6.225], [9.31, 9.263, 2.472], [8.819, 0.905, 0.196], [5.939, 9.625, 9.067], [3.342, 1.568, 9.569], [0.222, 2.568, 2.454], [4.298, 9.614, 6.99], [2.69, 4.145, 0.757], [0.734, 10.491, 1.16], [9.218, 5.714, 6.884], [1.481, 4.985, 8.447], [2.326, 9.662, 8.824], [8.461, 6.401, 9.522], [0.698, 2.736, 10.202], [2.438, 2.517, 7.357], [0.057, 8.658, 10.121], [6.677, 4.513, 7.702], [6.589, 5.735, 4.966], [4.339, 2.704, 4.325], [6.965, 7.747, 7.054], [0.147, 0.775, 8.156], [2.312, 0.167, 6.099], [1.698, 9.743, 3.804], [4.942, 7.587, 5.361], [5.261, 2.79, 0.869], [10.119, 2.727, 5.985], [10.662, 7.188, 4.193], [5.097, 1.473, 7.019], [3.19, 7.485, 10.199], [10.37, 0.57, 4.163], [6.314, 5.119, 0.051], [6.999, 0.023, 5.955], [3.735, 7.042, 7.543], [9.057, 4.533, 4.624], [7.893, 8.511, 0.406], [3.946, 4.972, 6.341], [1.621, 2.224, 4.617]]}}, "run_times": ["melt and quench on the learned potential PET-MAD-S 1.6 (with VASP's single points, to correct its pressure), 6 runs (98 to 101 atoms): 4,828 to 11,473 s each on 4 vCPUs (AMD EPYC).", "r²SCAN+rVV10 relaxation in VASP, 6 runs (98 to 101 atoms): 260 to 1,437 s each on 16 vCPUs (AMD EPYC, Intel Xeon).", "r²SCAN response to a field in VASP, 4 runs (98 to 101 atoms): 741 to 1,933 s each on 16 vCPUs (AMD EPYC, Intel Xeon).", "r²SCAN+rVV10 force constants in VASP, 4 runs (98 to 101 atoms): 508 to 919 s each on 16 vCPUs (AMD EPYC).", "r²SCAN+rVV10 elastic constants in VASP, 6 runs (98 to 101 atoms): 874 to 1,137 s each on 16 vCPUs (AMD EPYC, Intel Xeon).", "HSE06 levels in VASP, 4 runs (98 to 101 atoms): 220 to 315 s each on 16 vCPUs (AMD EPYC).", "r²SCAN optical spectrum in VASP, 4 runs (98 to 101 atoms): 476 to 758 s each on 16 vCPUs (AMD EPYC)."]}